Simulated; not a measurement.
{"formula": "KRhNpSe3", "space_group": "P2_1/m", "property": "Bader charges", "method": {"name": "r²SCAN+rVV10, with Bader's analysis of the density", "program": "our DFT code", "known_error": "In our tests on over 100 crystals, our DFT code's and VASP's mean charges of an element differed by 0.01 e in the median, and by about 0.3 e at most, in perchlorates, where our DFT code's match a calculation with all the electrons."}, "notes": ["Sites are numbered by element in the order of the structure's list, and are given only where an element's atoms differ by 0.05 e or more.", "A Bader charge is not an oxidation state: in a salt it's usually smaller, and in an alloy it also counts how the atoms share the space.", "Our own script averages the atoms' charges, and gives any maximum of the density on a bond between two like atoms of a non-metal or metalloid to those atoms.", "Electrons between the atoms, as in an electride, count as an atom's unless the density has a maximum there.", "The values leave out spin–orbit coupling.", "The remaining notes are on the crystal's structure and ground state.", "A partly filled 5f shell has several states in r²SCAN, and a calculation can end in one that is up to 0.1 eV per atom above the lowest, with another gap and another ranking of the magnetic orders.", "The ground state's moments on neptunium are the spins alone, without the orbital moments that spin–orbit coupling brings. The real moments on neptunium, and their order, may be quite different, or they may vanish.", "r²SCAN puts the filled 5f levels of neptunium too high and the empty ones too low, which can close a gap.", "r²SCAN+rVV10 can give a metal moments that are too large, or that the real one lacks, and can choose the wrong order."], "values": {"mean_charges_e": {"K": 0.81, "Rh": 0.04, "Np": 1.79, "Se": -0.88}, "charges_of_unlike_sites_e": {"Se1": -0.97, "Se2": -1.17, "Se3": -0.51}, "mean_basin_volumes_Å3": {"K": 20.9, "Rh": 19.1, "Np": 20.8, "Se": 33.4}}, "structure": {"cell": {"a": 8.925, "b": 4.112, "c": 9.411, "beta": 106.18}, "sites": [["K", "2e", 0.1929, 0.25, 0.2349], ["Rh", "2e", 0.0808, 0.25, 0.5872], ["Np", "2e", 0.6769, 0.25, 0.1549], ["Se", "2e", 0.1098, 0.25, 0.8621], ["Se", "2e", 0.5509, 0.25, 0.8365], ["Se", "2e", 0.7985, 0.25, 0.4713]], "relaxed_in": "r²SCAN+rVV10", "starting_structure": "a calculated one from the Alexandria database"}, "ground_state": {"method": "r²SCAN+rVV10", "program": "our DFT code", "energy_above_hull_meV_per_atom": 117, "magnetic_order": "antiferromagnetic"}, "notes_on_the_results": {"notes": ["The basins leave out 3% of the cell, where the density is under 0.001 electrons per bohr³."]}, "run_times": {"this_property": ["Our DFT code, r²SCAN+rVV10 single point with Bader charges (24 atoms, 144 k-points, spin-polarised): 7.6 min on 16 vCPUs (Intel Xeon)."]}}